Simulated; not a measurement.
{"formula": "Cs2Te5", "space_group": "Cmcm", "property": "dielectric response", "method": {"name": "r²SCAN perturbation theory for the field, and r²SCAN+rVV10 finite displacements for the vibrations, at 0 K", "program": "dft", "known_error": "In our tests against measurements, in r²SCAN, electronic permittivities of main-group and closed-shell compounds were typically 4% too high (65 crystals), and static ones under 20 were 4% off (85, mostly measured at room temperature)."}, "notes": ["In our tests on crystals that have gaps under 1.5 eV and no Pb or Bi, the electronic permittivity was up to 40% off.", "The indices and the reflectance, at normal incidence, hold well below the gap and above the vibrations, and the polarisability is by Clausius and Mossotti's relation. A single permittivity is a mean over directions, and the single index and the reflectance follow from the mean electronic permittivity. The principal indices are listed lowest first, and the birefringence is their spread.", "Tensors have x along a and y in the plane of a and b, and a Born tensor is that of the atom at its site's listed position, with a row for each direction of the field. An element's sites are numbered in the structure's order.", "The listed frequencies are harmonic, at Γ and transverse, with each degenerate set given once. Stability away from Γ wasn't calculated.", "The values leave out spin–orbit coupling.", "The remaining notes are on the crystal's structure and ground state.", "Without spin–orbit coupling, a narrow gap in r²SCAN+rVV10 of a compound of Sb, Te, Hg or Tl can be too wide as well as too narrow."], "caution": "Some of these results are doubtful; see the notes after them.", "structure": {"cell": {"a": 9.37, "b": 12.266, "c": 10.166}, "sites": [["Cs", "4c", 0, 0.0689, 0.25], ["Cs", "4c", 0, 0.711, 0.25], ["Te", "4c", 0, 0.3881, 0.25], ["Te", "16h", 0.2317, 0.3915, 0.0386]], "relaxed_in": "r²SCAN+rVV10", "starting_structure": "a calculated one from the Materials Project"}, "values": {"static_permittivity": 17.9, "electronic_permittivity": 9.85, "ionic_permittivity": 8.03, "refractive_index": 3.14, "principal_refractive_indices": [2.801, 3.102, 3.474], "birefringence": 0.673, "reflectance_below_the_gap": 0.267, "electronic_polarisability_Å3_per_formula_unit": 52.1, "static_permittivity_tensor": [[15.8, 0, 0], [0, 13.8, 0], [0, 0, 24.0]], "electronic_permittivity_tensor": [[7.85, 0, 0], [0, 12.1, 0], [0, 0, 9.62]], "born_charges_e": [{"site": "Cs1", "mean": 1.5, "tensor": [[1.86, 0, 0], [0, 1.05, 0], [0, 0, 1.58]]}, {"site": "Cs2", "mean": 1.33, "tensor": [[1.15, 0, 0], [0, 1.44, 0], [0, 0, 1.38]]}, {"site": "Te1", "mean": 3.1, "tensor": [[4.36, 0, 0], [0, -1.0, 0], [0, 0, 5.95]]}, {"site": "Te2", "mean": -1.48, "tensor": [[-1.84, -0.12, 0.83], [0.01, -0.37, 0.05], [1.26, 0, -2.23]]}], "infrared_active_frequencies_cm-1": [27, 42, 48, 55, 56, 61, 63, 75, 77, 83, 90, 91, 97, 120, 172], "permittivity_that_each_adds": [0.09, 0.07, 0.22, 0.42, 0.13, 0.76, 0.2, 0.0, 3.31, 0.3, 0.96, 1.53, 0.01, 0.02, 0.0], "other_optical_frequencies_cm-1": [31, 38, 38, 44, 47, 52, 52, 59, 61, 62, 65, 67, 74, 81, 82, 88, 95, 95, 96, 115, 120, 161, 163, 169], "highest_polar_longitudinal_frequency_cm-1": 172}, "ground_state": {"method": "r²SCAN+rVV10", "program": "dft", "energy_above_hull_meV_per_atom": 0, "magnetic_order": "none"}, "notes_on_the_results": {"notes": ["The least direct gap is only 0.54 eV in r²SCAN+rVV10, whose gaps are usually too narrow, so the electronic permittivity and the figures that grow with it may be too large. In our tests r²SCAN's ε∞ was 7% above measurement in GaAs, but 29% in Cu₂O, whose band edge has d states.", "Of the 8.03 that the ions add to the mean permittivity, 3.31 comes from the vibration at 77 cm⁻¹ (kinetic energy 92% Te), 1.53 from that at 91 cm⁻¹ (99% Te) and 0.96 from that at 90 cm⁻¹ (67% Te and 33% Cs). The lowest vibration that adds 0.1 or more is at 48 cm⁻¹ (59% Cs and 41% Te), and adds 0.22. The polar vibrations' mean frequency, weighted by what each adds and taken over inverse squares, is 73 cm⁻¹. That leaves out those under 42 cm⁻¹, which together add only 0.09.", "The lowest optical vibration's kinetic energy is 98% Te, and the highest one's 100% Te.", "The structure's symmetry forbids piezoelectricity."]}, "run_times": {"this_property": ["r²SCAN+rVV10 finite-difference Γ-point phonons with their ground state (14 atoms, 60 k-points): 87 s on 16 vCPUs (AMD EPYC).", "r²SCAN DFPT permittivity and Born charges with their ground state (14 atoms, 60 k-points, further k-points of its own for the field's response): 2.0 min on 16 vCPUs (AMD EPYC).", "Together these used 55 vCPU-minutes."]}}